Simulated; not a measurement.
{"formula": "Hf3Ni2Pt2As4", "space_group": "Pm", "property": "Bader charges", "method": {"name": "r²SCAN, with Bader's analysis of the density", "program": "our DFT code", "known_error": "In our tests on over 100 crystals, our DFT code's and VASP's mean charges of an element differed by 0.01 e in the median, and by about 0.3 e at most, in perchlorates, where our DFT code's match a calculation with all the electrons."}, "notes": ["Sites are numbered by element in the order of the structure's list, and are given only where an element's atoms differ by 0.05 e or more.", "A Bader charge is not an oxidation state: in a salt it's usually smaller, and in an alloy it also counts how the atoms share the space.", "Our own script averages the atoms' charges, and gives any maximum of the density on a bond between two like atoms of a non-metal or metalloid to those atoms.", "Electrons between the atoms, as in an electride, count as an atom's unless the density has a maximum there.", "The values leave out spin–orbit coupling."], "values": {"mean_charges_e": {"Hf": 1.75, "Ni": -0.21, "Pt": -0.94, "As": -0.74}, "charges_of_unlike_sites_e": {"Hf1": 1.69, "Hf2": 1.74, "Hf3": 1.83, "Pt1": -0.83, "Pt2": -1.06, "As1": -0.55, "As2": -0.64, "As3": -0.75, "As4": -1.02}, "mean_basin_volumes_Å3": {"Hf": 13.3, "Ni": 12.5, "Pt": 21.1, "As": 19.9}}, "structure": {"cell": {"a": 6.517, "b": 3.866, "c": 7.412, "beta": 89.81}, "sites": [["Hf", "1a", 0, 0, 0], ["Hf", "1a", 0.4828, 0, 0.8758], ["Hf", "1b", 0.5551, 0.5, 0.5003], ["Ni", "1a", 0.3953, 0, 0.2411], ["Ni", "1b", 0.6317, 0.5, 0.1371], ["Pt", "1a", 0.8537, 0, 0.6119], ["Pt", "1b", 0.2037, 0.5, 0.7525], ["As", "1a", 0.2476, 0, 0.5334], ["As", "1a", 0.7689, 0, 0.288], ["As", "1b", 0.2656, 0.5, 0.1042], ["As", "1b", 0.7721, 0.5, 0.8384]], "relaxed_in": "r²SCAN", "starting_structure": "a calculated one from the Open Quantum Materials Database"}, "ground_state": {"method": "r²SCAN", "program": "our DFT code", "energy_above_hull_meV_per_atom": 79, "magnetic_order": "none"}, "run_times": {"this_property": ["Our DFT code, r²SCAN single point with Bader charges (11 atoms, 480 k-points): 45 s on 16 vCPUs (AMD EPYC)."]}}